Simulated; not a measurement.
{"formula": "CrTiF6", "space_group": "C2/m", "property": "magnetic ground state among collinear orders", "method": {"name": "r²SCAN+U (U = 1 eV on Cr and 1.4 eV on Ti)", "program": "dft", "known_error": "On oxides and halides with a U in our tests, it told rightly whether a magnet has a net moment or is an antiferromagnet in 158 of 184, missed measured ordered moments by 0.3 μB on average, and gave an order to 10 of 11 that really have none. Its competing phases and elements may have used any of our builds. Put on one zero, their energies agreed within 0.13 meV per atom in nine of ten, but about one magnetic run in fifty ended in another state."}, "notes": ["The moments are spins alone, and a site's is that within a sphere whose radius is about 0.4 of its atom's shortest bond.", "In our tests on five chlorides and bromides, the gap in r²SCAN with a U was up to 1.5 eV too narrow. We have tested no fluoride, whose gap may be several eV too narrow."], "caution": "Some of these results are doubtful; see the notes after them.", "structure": {"cell": {"a": 9.042, "b": 5.544, "c": 5.129, "beta": 125}, "sites": [["Cr", "2a", 0, 0, 0], ["Ti", "2d", 0, 0.5, 0.5], ["F", "4i", 0.2446, 0, 0.3665], ["F", "8j", 0.0582, 0.2441, 0.8089]], "relaxed_in": "r²SCAN+U (U = 1 eV on Cr and 1.4 eV on Ti)", "starting_structure": "a calculated one from the Alexandria database"}, "values": {"magnetic_order": "ferromagnetic", "kind_of_order_is_decided_in_this_method": false, "net_moment_μB_per_formula_unit": 4.0, "magnetisation_T": 0.44, "site_moments_μB": {"Cr": 2.44, "Ti": 0.71}, "list_of_orders": [{"order": "parallel spins", "energy_meV_per_magnetic_atom": 0}, {"order": "spins opposed in none of the Cr–Ti pairs at 3.70 Å, 1/4 at 3.78 Å and half of the Cr–Cr pairs at 5.13 Å", "energy_meV_per_magnetic_atom": 0.5}, {"order": "spins opposed in none of the Cr–Ti pairs at 3.70 Å, half at 3.78 Å and all of the Cr–Cr pairs at 5.13 Å", "energy_meV_per_magnetic_atom": 0.7}, {"order": "Cr opposed to Ti (spins opposed in all of the Cr–Ti pairs at 3.70 Å, all at 3.78 Å and none of the Cr–Cr pairs at 5.13 Å)", "energy_meV_per_magnetic_atom": 11.5}]}, "ground_state": {"method": "r²SCAN+U", "program": "dft", "energy_above_hull_meV_per_atom": 3}, "notes_on_the_results": {"notes": ["A second start reached a lower form with another magnetic state, so the kind of order isn't decided.", "By their coarse meshes of k-points, the list's energies can be several meV off.", "Started from a learned potential's guess instead, DFT relaxes the crystal into another form, with space group P-1 and 12.51 Å³ per atom, which is 5 meV per atom lower, and which the energy above the hull doesn't count. That form is antiferromagnetic, with moments of up to 2.43 μB within atomic spheres.", "The pairs that F bridges at over 140° are Cr–F–Ti at 3.70 Å (143°) and 3.78 Å (154°).", "This is the lowest state found from 18 collinear starts. The list's distances and energies, per Cr or Ti atom, are from rougher runs with fewer k-points, on the structure relaxed from parallel spins. With the full k-points, and relaxed only where that promised a gain, the best other state of short period (spins opposed in none of the Cr–Ti pairs at 3.70 Å, half at 3.78 Å and all of Cr–Cr at 5.13 Å) lies 0.7 meV per Cr or Ti atom higher. An order that turns over less often, as with two layers up and two down, or unevenly, as with one spin in four, lies closer to parallel spins, at +0.5 meV per Cr or Ti atom with the full k-points, but isn't counted as the best other state. The list leaves out further states, from +1.2 up.", "The electrons with a U may settle in several states, and this is the lowest that a search found in this cell."]}}